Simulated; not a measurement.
{"formula": "Li2HgSnSe4", "space_group": "I-42m", "property": "orbital make-up of the electronic states", "method": {"name": "r²SCAN+rVV10, with Löwdin's projections of the states", "program": "our DFT code", "known_error": "In our tests on 61 crystals, our DFT code and VASP agreed within 0.05 eV on a centre and 1 point on a share nine times in ten, but another choice of orbitals often changes a share by 10 to 60% of itself, and typically moves a centre by 0.1 eV, or by 0.3 for an early metal's d and 0.7 for a metal's p."}, "notes": ["Our DFT code projects the states on free atoms' orbitals, made orthogonal by Löwdin's method, and our own script averages over energy, so counts and shares are approximate.", "A shell's centre is the mean energy of the middle 80% of its filled states, over all its element's atoms, and its marks are the means around their 10% and 90% points. Its count includes its share of the bonds, so a formally empty shell has one too.", "Energies are from the valence-band top, and states are counted down to −17 eV. A shell may have gaps between its marks, so its centre is a mean and needn't be a level. Weight in a distant band can pull a mark far out, and the centre too.", "The shares of the highest filled and the lowest empty state are means over any states that are degenerate with them. Those within 0.3 eV can differ, since a flatter band nearby can outweigh that state.", "These states are calculated without spin–orbit coupling, which would split Hg 5d, Se 4p and Sn 5p.", "The remaining notes are on the crystal's structure and ground state.", "The gap in r²SCAN+rVV10 is typically 20 to 30% too narrow, by our tests.", "With spin–orbit coupling a gap in r²SCAN+rVV10 is usually too narrow, so it needn't be nearer the real one than the gap without."], "caution": "Some of these results are doubtful; see the notes after them.", "values": {"filled_shells": {"Hg 5d": {"electrons_per_atom": 10.0, "centre_eV": -6.01, "lower_mark_eV": -6.4, "upper_mark_eV": -5.0}, "Sn 5s": {"electrons_per_atom": 1.2, "centre_eV": -7.67, "lower_mark_eV": -12.9, "upper_mark_eV": -5.5}, "Sn 5p": {"electrons_per_atom": 2.0, "centre_eV": null, "lower_mark_eV": null, "upper_mark_eV": -2.0}, "Se 4p": {"electrons_per_atom": 4.9, "centre_eV": -1.7, "lower_mark_eV": -4.5, "upper_mark_eV": -0.4}}, "shares_within_0.3_eV_of_the_valence_band_top_percent": {"Se 4p": 93, "Hg 5d": 4, "Sn 5p": 1, "the rest": 3}, "shares_within_0.3_eV_of_the_conduction_band_bottom_percent": {"Se 4p": 37, "Sn 5s": 13, "Hg 5d": 1, "the rest": 49}, "shares_of_the_highest_filled_state_percent": {"Se 4p": 94, "Hg 5d": 4, "the rest": 2}, "shares_of_the_lowest_empty_state_percent": {"Se 4p": 31, "Sn 5s": 13, "Hg 5d": 1, "the rest": 55}}, "structure": {"cell": {"a": 5.92, "c": 11.741}, "sites": [["Li", "4d", 0, 0.5, 0.25], ["Hg", "2a", 0, 0, 0], ["Sn", "2b", 0, 0, 0.5], ["Se", "8i", 0.2397, 0.2397, 0.3675]], "relaxed_in": "r²SCAN+rVV10", "starting_structure": "a calculated one, made by putting other elements into a structure from the Materials Project or the Crystallography Open Database and relaxing it with the learned potential PET-OMat"}, "ground_state": {"method": "r²SCAN+rVV10", "program": "our DFT code", "energy_above_hull_meV_per_atom": 0, "magnetic_order": "none"}, "notes_on_the_results": {"notes": ["Part of Sn 5p lies far down, among the s bands, which pull its lower mark down to −12.2 eV, and can pull its centre too, which comes out at −4.70 eV, so neither is given as a value.", "The rest of the states lies in shells that aren't named, such as most elements' outer s, or in no orbital, as between the atoms. At the conduction-band bottom it is so large that the named shells are a poor description. Most metals' empty p shells aren't projected on, so their neighbours' counts and shares take in part of that weight."]}, "run_times": {"this_property": ["Our DFT code, r²SCAN+rVV10 single point with density of states (8 atoms, 5×5×5 k-mesh, 11×11×11 k-mesh for the density of states): 28 s on 16 vCPUs (Intel Xeon)."]}}